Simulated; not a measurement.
{"formula": "C22H24N4O4Zn", "space_group": "P-1", "property": "relaxed structure and formation energy", "method": {"name": "r²SCAN+rVV10", "program": "dft", "known_error": "On molecular and organic crystals with hydrogen in our tests, none with a Hubbard U, it put 14 formation energies 0.1 eV per atom below their measured enthalpies, and made volumes 5% too small, on average. Its competing phases and elements may have used one too. Put on one zero, their energies agreed within 0.13 meV per atom in nine of ten, but about one magnetic run in fifty ended in another state."}, "notes": ["The hull is built from a list of measured and predicted phases of these elements, in the same method. Most of those were relaxed by a learned potential and then loosely by DFT, which in a few left the potential's cell as it was.", "The formation energy leaves out zero-point energy, which matters with so much hydrogen.", "An organic compound can lie far above the hull and still keep, since its bonds change only over high barriers.", "The groups are judged by their atoms' distances, and leave out bonds to metals.", "A label such as N1 counts that element's sites, in the structure's order.", "The formation energy is relative to N₂ molecules, H₂ molecules, hcp Zn, graphite and O₂ molecules.", "Our list of phases has no other structure of this formula, so none was compared.", "The gap in r²SCAN+rVV10 is typically 20 to 30% too narrow, by our tests."], "values": {"formation_energy_eV_per_atom": -0.17, "energy_above_hull_meV_per_atom": 210, "cohesive_energy_eV_per_atom": 4.86, "band_gap_eV": 1.49, "gap_is_direct": false, "least_direct_gap_eV": 1.51, "density_g_per_cm3": 1.48, "volume_Å3_per_atom": 9.69, "magnetic_order": "none", "covalent_groups_of_non_metals_per_formula_unit": {"C12H10N4": 1, "C5H7O2": 2}, "dimensions_of_bonding": 1, "is_polar": false, "nearest_neighbours_Å": {"H–C": 1.08, "C–O": 1.27, "N–C": 1.29, "C–C": 1.38, "Zn–O": 2.04}, "neighbours": {"N1": "1 C at 1.29 Å and 1 N at 1.39 Å (C–N–N 112°)", "N2": "2 C at 1.34 Å (118° apart) and 1 Zn at 2.23 Å", "H1, H2, H3, H4, H5, H6, H7, H8, H9, H10, H11 and H12": "1 C at 1.08 to 1.09 Å", "Zn": "4 O (2 at 2.04 and 2 at 2.06 Å) and 2 N at 2.23 Å [ZnO₄N₂ octahedron]", "C1, C8 and C10": "1 H at 1.08 Å and 2 C at 1.38 to 1.41 Å (C–C–C 119 to 126°)", "C2 and C3": "1 O at 1.27 Å and 2 C at 1.40 to 1.51 Å", "C4, C6 and C11": "1 H at 1.08 to 1.09 Å, 1 N at 1.29 to 1.34 Å and 1 C at 1.38 to 1.45 Å (N–C–C 122 to 123°)", "C5 and C7": "3 H at 1.09 Å and 1 C at 1.51 Å", "C9": "3 C (2 at 1.40 and 1 at 1.45 Å)", "O1 and O2": "1 C at 1.27 Å and 1 Zn at 2.04 to 2.06 Å (C–O–Zn 125 to 126°)"}, "lowest_mixture_of_other_formulas": [{"formula": "NH3·H2O", "space_group": "Pbca", "share_of_atoms": 0.382, "formation_energy_eV_per_atom": -0.675}, {"formula": "C", "share_of_atoms": 0.373}, {"formula": "CH4", "space_group": "I-43m", "share_of_atoms": 0.136, "formation_energy_eV_per_atom": -0.258, "structure_is_from": "the Materials Project"}, {"formula": "NH3", "space_group": "P2_13", "share_of_atoms": 0.073, "formation_energy_eV_per_atom": -0.365, "structure_is_from": "the Materials Project"}, {"formula": "ZnO", "space_group": "P6_3mc", "share_of_atoms": 0.036, "formation_energy_eV_per_atom": -1.665, "structure_is_from": "the Materials Project"}], "energy_above_that_mixture_meV_per_atom": 210}, "structure": {"cell": {"a": 6.21, "b": 9.044, "c": 10.099, "alpha": 86.32, "beta": 70.27, "gamma": 87.69}, "sites": [["N", "2i", 0.0613, 0.5457, 0.443], ["N", "2i", 0.2826, 0.1242, 0.8405], ["H", "2i", 0.0217, 0.3844, 0.2403], ["H", "2i", 0.1126, 0.1223, 0.6976], ["H", "2i", 0.2138, 0.0746, 0.3872], ["H", "2i", 0.2437, 0.2703, 0.3548], ["H", "2i", 0.224, 0.4714, 0.8382], ["H", "2i", 0.2478, 0.5165, 1.0012], ["H", "2i", 0.2711, 0.573, 0.5603], ["H", "2i", 0.2275, 0.7055, 0.1987], ["H", "2i", 0.4464, 0.145, 0.2459], ["H", "2i", 0.3962, 0.2796, 0.5138], ["H", "2i", 0.4569, 0.5768, 0.8433], ["H", "2i", 0.4796, 0.1365, 0.9685], ["Zn", "1a", 0, 0, 0], ["C", "2i", -0.0045, 0.713, 0.812], ["C", "2i", 0.1276, 0.1592, 0.2087], ["C", "2i", 0.1433, 0.701, 0.8919], ["C", "2i", 0.2357, 0.6003, 0.4625], ["C", "2i", 0.2655, 0.1644, 0.3057], ["C", "2i", 0.2622, 0.1629, 0.7149], ["C", "2i", 0.2736, 0.5571, 0.8928], ["C", "2i", 0.3698, 0.7402, 0.2273], ["C", "2i", 0.3925, 0.6979, 0.3573], ["C", "2i", 0.4197, 0.2504, 0.6138], ["C", "2i", 0.4647, 0.1712, 0.8674], ["O", "2i", 0.1344, 0.037, 0.1527], ["O", "2i", 0.1815, 0.802, 0.9617]], "relaxed_in": "r²SCAN+rVV10", "before_relaxation": {"source": "a measured one from the Crystallography Open Database", "space_group": "P-1", "cell": {"a": 6.352, "b": 9.046, "c": 10.391, "alpha": 84.28, "beta": 72.33, "gamma": 89.56}, "sites": [["N", "2i", 0.0652, 0.5437, 0.4415], ["N", "2i", 0.2788, 0.1312, 0.8406], ["H", "2i", 0.0043, 0.3559, 0.2364], ["H", "2i", 0.1381, 0.1384, 0.697], ["H", "2i", 0.1896, 0.0717, 0.38], ["H", "2i", 0.2228, 0.2447, 0.35], ["H", "2i", 0.2393, 0.5044, 0.8374], ["H", "2i", 0.2476, 0.5257, 0.9837], ["H", "2i", 0.2524, 0.5824, 0.5464], ["H", "2i", 0.2533, 0.7042, 0.2056], ["H", "2i", 0.3983, 0.1402, 0.266], ["H", "2i", 0.4004, 0.2761, 0.5323], ["H", "2i", 0.4327, 0.5979, 0.8562], ["H", "2i", 0.4765, 0.1526, 0.9508], ["Zn", "1a", 0, 0, 0], ["C", "2i", 0.0053, 0.7249, 0.8105], ["C", "2i", 0.1197, 0.1526, 0.2082], ["C", "2i", 0.1442, 0.711, 0.8928], ["C", "2i", 0.2321, 0.601, 0.4614], ["C", "2i", 0.2438, 0.1523, 0.3102], ["C", "2i", 0.2629, 0.1701, 0.7166], ["C", "2i", 0.2782, 0.572, 0.8925], ["C", "2i", 0.3758, 0.7353, 0.228], ["C", "2i", 0.394, 0.6952, 0.3561], ["C", "2i", 0.4188, 0.2535, 0.6174], ["C", "2i", 0.4607, 0.179, 0.8654], ["O", "2i", 0.1379, 0.037, 0.147], ["O", "2i", 0.1701, 0.8053, 0.9675]]}}, "measured": ["Measured at an unlisted temperature: a = 6.352 Å, b = 9.046 Å, c = 10.391 Å, α = 84.28°, β = 72.33° and γ = 89.56° (Acta Crystallographica C, 2006; COD 2014412). The relaxed volume is 5.9% smaller. In the measured cell, the relaxed fractional coordinates put every atom but H within 0.17 Å of its measured place, and every H within 0.32 Å. A measured place of H is often rough, above all where it was found with X-rays, which hardly see H and put it too near the atom that it is bonded to."], "notes_on_the_results": {"notes": ["DFT reaches this structure both by itself and after a learned potential has taken the relaxation's first steps. No distortion of lower symmetry was looked for, except any that an order of spins or orbitals brings, so the crystal may be unstable against one.", "Its volume ends 6% smaller than in the measured structure from which it began. The calculation leaves out thermal and zero-point expansion.", "The strongest bonds, judged by their lengths, form chains, and the shortest contact between those is H–H at 2.13 Å. Between atoms other than H it is C–O at 3.02 Å.", "No moments survive from a start with parallel spins.", "The band gap is indirect, from Γ to the zone-boundary point k = (0.5, 0, 0). The least direct gap lies at the zone-boundary point k = (0.5, 0.5, 0.5). Here k is in the reciprocal axes of the conventional cell."]}, "run_times": {"relaxation_and_ground_state": ["The learned potential PET-MAD, first guess at the structure, which DFT may not use (55 atoms): 41 s on 4 vCPUs (AMD EPYC).", "r²SCAN+rVV10 single point, 2 runs (55 atoms, 16 k-points, spin-polarised): 14 s each on 16 vCPUs (AMD EPYC).", "r²SCAN+rVV10 relaxation, 4 runs (55 atoms): from 9 s (16 k-points, 2 steps) to 42 s (16 k-points, 16 steps) on 16 vCPUs (AMD EPYC), summing to 98 s.", "r²SCAN+rVV10 single point with band energies, 2 runs (55 atoms, 20 k-points): 18 s (bands at 60 k-points) and 20 s (bands at 85 k-points) on 16 vCPUs (AMD EPYC).", "Together these used 46 vCPU-minutes."]}}